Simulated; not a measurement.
{"formula": "Ca2CuAu3Zn4", "space_group": "P-4m2", "property": "orbital make-up of the electronic states", "method": {"name": "r²SCAN, with Löwdin's projections of the states", "program": "our DFT code", "known_error": "In our tests on 61 crystals, our DFT code and VASP agreed within 0.05 eV on a centre and 1 point on a share nine times in ten, but another choice of orbitals often changes a share by 10 to 60% of itself, and typically moves a centre by 0.1 eV, or by 0.3 for an early metal's d and 0.7 for a metal's p."}, "notes": ["Our DFT code projects the states on free atoms' orbitals, made orthogonal by Löwdin's method, and our own script averages over energy, so counts and shares are approximate.", "A shell's centre is the mean energy of the middle 80% of its filled states, over all its element's atoms, and its marks are the means around their 10% and 90% points. Its count includes its share of the bonds, so a formally empty shell has one too.", "In our tests against measurement (in arXiv:1505.05245 and arXiv:2007.11150), r²SCAN put the d states of Zn and Cd 1.6 to 3.2 eV too high.", "Energies are from the Fermi level, and states are counted down to −12 eV, or −17 for Zn 3d. A shell may have gaps between its marks, so its centre is a mean and needn't be a level. Weight in a distant band can pull a mark far out, and the centre too.", "Densities of states are of both spins, and are converged to about 5%, except beside narrow peaks and in dips. Those at the Fermi level are averaged over about 0.1 eV, so beside a steep edge they take in its tail.", "The empty d shell of Ca is projected on for the shares, and not for the counts.", "The d shell of Ca is wide enough to take in part of the neighbours' states, so its weight at the Fermi level can be too high.", "These states are calculated without spin–orbit coupling, which would split Au 5d."], "caution": "Some of these results are doubtful; see the notes after them.", "structure": {"cell": {"a": 4.116, "c": 11.321}, "sites": [["Ca", "2g", 0, 0.5, 0.2466], ["Cu", "1a", 0, 0, 0], ["Au", "1b", 0.5, 0.5, 0], ["Au", "2g", 0, 0.5, 0.6445], ["Zn", "1c", 0.5, 0.5, 0.5], ["Zn", "1d", 0, 0, 0.5], ["Zn", "2g", 0, 0.5, 0.8692]], "relaxed_in": "r²SCAN", "starting_structure": "a calculated one from the Alexandria database"}, "values": {"filled_shells": {"Cu 3d": {"electrons_per_atom": 9.8, "centre_eV": -2.83, "lower_mark_eV": -3.7, "upper_mark_eV": -2.3}, "Au 5d": {"electrons_per_atom": 9.8, "centre_eV": -5.04, "lower_mark_eV": -6.6, "upper_mark_eV": -4.1}, "Zn 3d": {"electrons_per_atom": 10.0, "centre_eV": -7.56, "lower_mark_eV": -7.9, "upper_mark_eV": -6.7}}, "states_at_the_fermi_level_per_eV_per_atom": 0.39, "mean_states_per_eV_per_atom_in_ranges_from_the_fermi_level": {"−1.5 to 0 eV": 0.33, "−0.3 to 0 eV": 0.36, "0 to 0.3 eV": 0.42, "0 to 1.5 eV": 0.43}, "shares_at_the_fermi_level_percent": {"Ca 3d": 28, "Au 5d": 5, "Cu 3d": 2, "Zn 3d": 1, "the rest": 65}, "states_at_the_fermi_level_per_eV_per_atom_of_its_element": {"Ca 3d": 0.54, "Cu 3d": 0.075, "Au 5d": 0.059, "Zn 3d": 0.006}}, "ground_state": {"method": "r²SCAN", "program": "our DFT code", "energy_above_hull_meV_per_atom": 48, "magnetic_order": "none"}, "notes_on_the_results": {"notes": ["Within 1.5 eV of the Fermi level the density of states, per eV and atom and averaged over about 0.1 eV, is highest (0.49) at +0.85 eV. Within 1.5 eV of the Fermi level it is lowest (0.16) at the lower end of that range.", "The rest of the states lies in shells that aren't named, such as most elements' outer s, or in no orbital, as between the atoms. At the Fermi level it is so large that the named shells are a poor description. Most metals' empty p shells aren't projected on, so their neighbours' counts and shares take in part of that weight."]}, "run_times": {"this_property": ["Our DFT code, r²SCAN single point with density of states, 2 runs (10 atoms, 324 k-points, 1,536-point k-mesh for the density of states): 34 to 45 s each on 16 vCPUs.", "Of these, the runs added for the analysis of the shells (methods run: r²SCAN) used 9.1 vCPU-minutes.", "Of these, the runs added for the analysis of the Fermi level (methods run: r²SCAN) used 12 vCPU-minutes.", "A calculation may also rest on runs that weren't added for it."]}}